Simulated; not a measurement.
{"formula": "HfZr5Pd6", "space_group": "C2/m", "property": "Bader charges", "method": {"name": "r²SCAN, with Bader's analysis of the density", "program": "our DFT code", "known_error": "In our tests on over 100 crystals, our DFT code's and VASP's mean charges of an element differed by 0.01 e in the median, and by about 0.3 e at most, in perchlorates, where our DFT code's match a calculation with all the electrons."}, "notes": ["Sites are numbered by element in the order of the structure's list, and are given only where an element's atoms differ by 0.05 e or more.", "A Bader charge is not an oxidation state: in a salt it's usually smaller, and in an alloy it also counts how the atoms share the space.", "Our own script averages the atoms' charges, and gives any maximum of the density on a bond between two like atoms of a non-metal or metalloid to those atoms.", "Electrons between the atoms, as in an electride, count as an atom's unless the density has a maximum there.", "The values leave out spin–orbit coupling.", "The remaining notes are on the crystal's structure and ground state.", "r²SCAN can give a metal moments that are too large, or that the real one lacks, and can choose the wrong order."], "caution": "The crystal's structure or ground state is in some doubt; see the notes after the results.", "structure": {"cell": {"a": 14.017, "b": 7.107, "c": 4.673, "beta": 107.48}, "sites": [["Hf", "2a", 0, 0, 0], ["Zr", "2b", 0, 0.5, 0], ["Zr", "4i", 0.1879, 0, 0.6553], ["Zr", "4i", 0.3542, 0, 0.3433], ["Pd", "4h", 0, 0.2057, 0.5], ["Pd", "8j", 0.1651, 0.217, 0.1274]], "relaxed_in": "r²SCAN", "starting_structure": "a calculated one from the Alexandria database"}, "values": {"mean_charges_e": {"Hf": 1.7, "Zr": 1.4, "Pd": -1.45}, "charges_of_unlike_sites_e": {"Zr1": 1.18, "Zr2": 1.6, "Zr3": 1.31}, "mean_basin_volumes_Å3": {"Hf": 13.0, "Zr": 15.2, "Pd": 22.2}}, "ground_state": {"method": "r²SCAN", "program": "our DFT code", "energy_above_hull_meV_per_atom": 52, "magnetic_order": "ferrimagnetic", "kind_of_order_is_decided_in_this_method": false}, "notes_on_the_results": {"notes": ["The remaining notes are on the crystal's structure and ground state.", "The magnetic order is undecided, since the lowest states are too close to rank with confidence.", "In its magnetic order, a distortion shifts atoms by up to 0.05 Å, which is averaged out in the structure that is given."]}, "run_times": {"this_property": ["Our DFT code, r²SCAN single point with Bader charges (12 atoms, 384 k-points, spin-polarised): 3.7 min on 16 vCPUs (Intel Xeon)."]}}